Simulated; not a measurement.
{"material": "amorphous Si₃₃Te₆₇", "family": "selector and phase-change alloys", "design": {"base": "Te", "second": "Si", "second_percent": 33, "third": null, "third_percent": 0, "fourth": null, "fourth_percent": 0}, "nominal_atomic_percent": {"Si": 33.0, "Te": 67.0}, "method": "One cell of this glass, which learned potentials quenched from the melt and DFT then relaxed. One cell's values scatter about the glass's. The melts were cooled under a load, which was chosen to bring six trial glasses near their measured densities. So fast a quench leaves more disorder than a real glass has, and the composition may really crystallise or unmix. VASP then calculated the cells in r²SCAN+rVV10 at one k-point, without spin. A cell counts as relaxed if no force is over 0.15 eV/Å. A learned potential proposes how the ions follow a strain or a field, and directions in which it slides are pinned. That can leave one cell's modulus a fifth too high. The moduli are Voigt's averages, an upper bound. Neighbours are counted within 0.4 Å of the sum of their covalent radii but not across four-membered rings, and their means are over the atoms. The mean bond length averages each kind of bond's median. The formation energy is from the elements' crystals and molecules, whose runs had their own cutoff and k-meshes, with no correction. The electrons' responses are plain r²SCAN's. The spectrum is of independent electrons on a finer mesh, with the empty bands raised by HSE06's shift. Tauc's line is fitted where α is 100,000 to 400,000 per cm. The index is at 1550 nm, from that spectrum alone. The index leaves out the defects' absorption, below the Tauc gap or under 0.25 eV in r²SCAN. A nearly gapless cell's index can be a fifth from the others'.", "check_against_measurements": {"summary": "Against measurements on chalcogenide films and glasses, this method's mean error, and its root-mean-square error in a change, were: density 3% low and 4% (32 cases, and 1 with no value); Young's modulus 14% low and 20% (32 cases); index 7% high and 11% (18 cases); dielectric constant κ 4% high and 24% (8 cases, and 2 with no value); Tauc gap 22% low and 29% (27 cases). Over amorphous materials of all sorts, they were 1% high and 2% for 50 bond lengths, and 1% high and 13% for 53 coordination numbers. Between like materials the Tauc gap did no better than predicting no change. There were too few cases to judge dielectric constant κ. No formation energy or thermal conductivity was compared.", "properties": {"density": {"bar": "met", "least_change_taken_as_resolved": "10%"}, "Young's modulus": {"bar": "missed, with an error in a change of 20%, against a bar of 13% and 44% for predicting no change", "least_change_taken_as_resolved": "22%"}, "refractive index": {"bar": "missed, with an error in a change of 11%, against a bar of 3.5% and 22% for predicting no change", "least_change_taken_as_resolved": "13%"}, "mean bond length": {"bar": "missed, with an error in a change of 2.7% among films, against a bar of 2% and 22% for predicting no change", "least_change_taken_as_resolved": "4%"}, "mean coordination number": {"bar": "missed, with an error in a change of 13% (15% among films), against a bar of 10% and 69% for predicting no change", "least_change_taken_as_resolved": "17%"}}, "failed": {"Tauc gap, between like materials": "an error in a change of 29%, against a bar of 9% and 24% for predicting no change"}}, "atoms_in_the_cell": {"Si": 33, "Te": 67}, "density_g_per_cm3": 4.442, "youngs_modulus_gpa": 18.156, "mean_coordination": 2.68, "mean_bond_length_angstrom": 2.545, "formation_energy_ev_per_atom": 0.021, "static_dielectric_constant": 11.629, "refractive_index": 2.95, "tauc_gap_ev": 1.244, "bulk_modulus_gpa": 14.373, "shear_modulus_gpa": 7.04, "electronic_dielectric_constant": 8.806, "hse06_gap_between_levels_at_gamma_ev": 1.31, "failures": [], "structure_from_the_learned_potential": {"cubic_cell_side_angstrom": 15.264, "positions_angstrom": {"Si": [[4.06, 9.245, 7.994], [8.72, 4.21, 10.828], [14.812, 2.012, 11.421], [1.839, 1.024, 1.677], [10.179, 5.934, 8.476], [3.423, 1.791, 4.831], [0.19, 1.489, 0.032], [1.485, 13.852, 4.493], [12.251, 3.396, 6.736], [9.147, 8.204, 2.061], [4.011, 1.837, 1.205], [4.183, 12.013, 10.638], [8.937, 4.474, 14.54], [10.957, 12.821, 13.529], [7.646, 14.086, 3.86], [9.894, 1.736, 4.599], [2.85, 8.189, 13.869], [10.258, 12.591, 6.038], [6.018, 8.347, 0.824], [7.259, 6.781, 2.1], [14.456, 12.864, 6.493], [9.567, 11.871, 11.901], [1.693, 4.98, 12.279], [1.924, 7.233, 6.996], [12.384, 7.53, 3.271], [10.7, 7.616, 0.431], [1.765, 4.837, 14.659], [13.467, 5.503, 6.77], [4.465, 8.417, 4.353], [12.791, 10.433, 11.728], [12.313, 9.338, 0.0], [11.845, 1.21, 14.025], [10.001, 3.804, 7.448]], "Te": [[9.853, 13.433, 9.948], [5.357, 2.253, 3.305], [4.285, 6.733, 7.752], [5.188, 1.871, 8.385], [1.276, 2.474, 3.681], [13.722, 9.339, 2.135], [6.285, 6.623, 4.429], [9.067, 0.537, 2.563], [9.014, 11.629, 8.002], [2.084, 7.518, 4.482], [7.736, 4.318, 1.501], [5.152, 0.647, 14.595], [3.526, 3.895, 10.966], [6.893, 5.878, 10.321], [7.252, 11.468, 12.82], [9.768, 15.028, 13.953], [5.918, 13.564, 11.609], [2.599, 10.666, 14.328], [4.087, 4.081, 0.06], [1.704, 13.771, 1.977], [3.468, 3.315, 6.839], [1.061, 11.548, 5.372], [3.579, 14.69, 5.725], [12.507, 11.702, 5.355], [9.047, 2.263, 9.25], [10.407, 9.551, 11.649], [12.193, 2.668, 4.28], [8.424, 3.599, 5.474], [10.941, 5.404, 10.803], [0.363, 1.343, 9.081], [13.309, 10.422, 9.245], [9.892, 15.191, 6.578], [13.236, 12.815, 12.463], [4.185, 9.525, 2.095], [6.157, 13.445, 0.304], [11.976, 7.395, 7.536], [14.553, 4.495, 11.659], [5.309, 7.538, 13.813], [14.928, 3.894, 0.411], [1.993, 11.646, 11.823], [13.911, 8.805, 13.343], [11.349, 3.709, 14.268], [5.377, 13.547, 2.904], [0.461, 5.328, 7.911], [11.867, 5.738, 1.592], [7.52, 3.26, 12.837], [14.168, 6.167, 4.456], [13.324, 0.229, 0.588], [4.992, 10.356, 5.915], [8.118, 7.349, 8.296], [5.436, 9.895, 10.003], [2.017, 7.432, 11.605], [7.896, 10.09, 0.868], [11.235, 11.617, 0.457], [1.554, 9.398, 8.261], [3.122, 13.345, 8.874], [12.467, 1.093, 11.59], [12.887, 1.413, 8.164], [7.111, 14.905, 6.171], [1.46, 7.119, 0.403], [3.393, 0.962, 10.299], [14.848, 15.162, 5.5], [1.177, 0.904, 13.034], [9.134, 6.894, 13.835], [8.894, 11.888, 4.05], [14.344, 13.009, 9.008], [10.23, 8.339, 4.359]]}}, "structure_relaxed_by_dft": {"cubic_cell_side_angstrom": 15.244, "positions_angstrom": {"Si": [[4.136, 9.279, 8.013], [8.707, 4.223, 10.847], [14.786, 2.028, 11.389], [1.84, 1.023, 1.632], [10.175, 5.969, 8.502], [3.325, 1.843, 4.798], [0.211, 1.473, 15.224], [1.486, 13.827, 4.451], [12.24, 3.435, 6.748], [9.133, 8.172, 2.062], [4.003, 1.846, 1.189], [4.262, 12.053, 10.613], [8.918, 4.44, 14.546], [10.949, 12.765, 13.498], [7.564, 14.057, 3.901], [9.85, 1.709, 4.637], [2.822, 8.186, 13.87], [10.23, 12.548, 6.022], [5.972, 8.337, 0.862], [7.24, 6.763, 2.098], [14.42, 12.82, 6.471], [9.558, 11.827, 11.87], [1.7, 4.974, 12.212], [1.923, 7.27, 7.053], [12.344, 7.514, 3.267], [10.672, 7.607, 0.424], [1.767, 4.809, 14.579], [13.475, 5.513, 6.746], [4.488, 8.425, 4.384], [12.78, 10.368, 11.695], [12.282, 9.322, 15.235], [11.857, 1.175, 13.999], [9.995, 3.858, 7.467]], "Te": [[9.826, 13.377, 9.91], [5.263, 2.383, 3.319], [4.297, 6.754, 7.784], [5.134, 1.879, 8.321], [1.154, 2.431, 3.624], [13.691, 9.33, 2.132], [6.306, 6.629, 4.444], [9.01, 0.515, 2.595], [8.943, 11.593, 7.967], [2.11, 7.544, 4.536], [7.742, 4.304, 1.539], [5.156, 0.597, 14.609], [3.466, 3.862, 10.85], [6.878, 5.871, 10.352], [7.259, 11.457, 12.832], [9.776, 14.985, 13.929], [5.947, 13.598, 11.673], [2.65, 10.672, 14.32], [4.097, 4.051, 15.194], [1.692, 13.751, 1.941], [3.392, 3.342, 6.821], [1.068, 11.523, 5.323], [3.551, 14.729, 5.704], [12.482, 11.713, 5.267], [9.088, 2.284, 9.264], [10.387, 9.506, 11.607], [12.146, 2.686, 4.303], [8.416, 3.621, 5.51], [10.951, 5.387, 10.824], [0.351, 1.319, 9.034], [13.402, 10.311, 9.234], [9.851, 15.139, 6.587], [13.224, 12.762, 12.429], [4.096, 9.473, 2.105], [6.146, 13.364, 0.33], [11.988, 7.401, 7.539], [14.53, 4.513, 11.602], [5.273, 7.507, 13.829], [14.902, 3.868, 0.344], [2.088, 11.669, 11.802], [13.924, 8.79, 13.335], [11.332, 3.662, 14.262], [5.295, 13.582, 2.93], [0.472, 5.328, 7.918], [11.867, 5.735, 1.567], [7.51, 3.214, 12.837], [14.186, 6.208, 4.446], [13.352, 0.179, 0.562], [5.083, 10.365, 5.92], [8.165, 7.457, 8.438], [5.547, 9.949, 10.003], [2.021, 7.436, 11.588], [7.863, 10.066, 0.911], [11.284, 11.63, 0.47], [1.613, 9.461, 8.33], [3.213, 13.295, 8.77], [12.436, 1.105, 11.53], [12.886, 1.42, 8.154], [7.058, 14.881, 6.227], [1.388, 7.065, 0.372], [3.364, 0.854, 10.209], [14.812, 15.123, 5.456], [1.193, 0.908, 12.962], [9.104, 6.856, 13.82], [8.834, 11.858, 4.037], [14.265, 12.962, 8.984], [10.18, 8.28, 4.385]]}}, "run_times": ["melt and quench on a learned NEP in LAMMPS, and an anneal on PET-MAD-S 1.6, 6 runs (100 atoms): 842 to 1,155 s each on 4 vCPUs (AMD EPYC).", "r²SCAN+rVV10 relaxation in VASP, 6 runs (100 atoms): 373 to 2,117 s each on 16 vCPUs (AMD EPYC, Intel Xeon).", "r²SCAN response to a field in VASP, 4 runs (100 atoms): 985 to 1,985 s each on 16 vCPUs (AMD EPYC, Intel Xeon).", "r²SCAN+rVV10 force constants in VASP, 4 runs (100 atoms): 432 to 917 s each on 16 vCPUs (AMD EPYC, Intel Xeon).", "r²SCAN+rVV10 elastic constants in VASP, 6 runs (100 atoms): 802 to 1,339 s each on 16 vCPUs (AMD EPYC, Intel Xeon).", "HSE06 levels in VASP, 4 runs (100 atoms): 133 to 202 s each on 16 vCPUs (AMD EPYC, Intel Xeon).", "r²SCAN optical spectrum in VASP, 4 runs (100 atoms): 479 to 814 s each on 16 vCPUs (AMD EPYC)."]}